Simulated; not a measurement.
{"material": "AuAl₂ on InGaP₂(001)", "family": "semiconductors under one contact", "design": {"semiconductor": "InGaP2", "face": "(001)", "contact": "AuAl2"}, "name": "AuAl₂ on InGaP₂(001)", "semiconductor": "InGaP2", "semiconductor_face": "(001)", "contact": "AuAl2", "contact_structure": "fluorite type", "contact_space_group": "Fm-3m", "spin": "none, so any magnetic order is left out", "terminating_element": null, "segregated_element": null, "method": "Periodic cells of alternating semiconductor and contact, each with two interfaces and its own orientation of the contact, which takes the strain. The learned potential PET-MAD chose each cell's endings and arrangement. Our DFT code then relaxed all but the semiconductor's middle in r²SCAN (PAW, 480 eV). A barrier joins r²SCAN's Fermi level to the bulk's HSE06 band edges through the electrostatic potential in that middle, with spin–orbit coupling in the valence edge. It and the interface energy are means of the cell's two interfaces. The interface energy is against the bulk semiconductor and the strained contact, whose strain energy is the learned potential's, at the chemical potentials given, which are in the middle of any range that is left free, and against the pure element for any added atoms. That with no reservoir has each cell at the potentials that favour it least, of those that the two crystals allow with the difference between the two mixed elements held as given. A relaxation has settled once its forces are under 0.12 eV/Å and the next step promises under 0.03 eV, or once they are under 0.35 eV/Å and two steps have gained under 0.03 eV.", "check_against_measurements": {"summary": "The calculated electron barriers were compared with 84 published values, for cleanly laid metals and a few silicides on 16 semiconductors, and their difference between two semiconductors under one contact was 0.42 eV off (root mean square), or 0.38 eV without two partly finished cases. Diamond, SiC, GaN and ZnO were then set aside, as their barriers had been 0.6 to 1.2 eV off in separate checks of changing the contact, and on the other eleven it was 0.30 eV off, against 0.58 eV for predicting none, with barriers that were 0.16 eV too low on average, and nearly 0.4 eV on ZnS, ZnTe and CdTe. The difference between two contacts on one III–V crystal was worse than predicting none, and so was that between two nitrides or other such compounds on Si or Ge. On Ge, counting a later comparison, six of the seven contacts that were calculated under 0.35 eV measure 0.49 to 0.60. The ordered alloys, InAs, GaSb, AlSb, AlP, BP, BAs, BeTe, CdSe, the polar faces of CdS, compound contacts on any of these but Si and Ge, hole barriers, interface energies and the effect of changing the face are unchecked.", "properties": {"electron barrier": {"bar": "missed, with an error in a change of 0.42 eV, against a bar of 0.40 and 1.50 for predicting no change, once two partly finished cases are counted", "least_change_taken_as_resolved": "0.45 eV"}}, "failed": {"a barrier's change between two contacts on one III–V crystal": "an error in a change of 0.22 eV, against a bar of 0.40 and 0.17 for predicting no change", "a barrier's change between two nitrides or other such compounds on Si or Ge": "an error in a change of 0.36 eV, against a bar of 0.40 and 0.26 for predicting no change"}}, "notes": ["every interface is clean and at 0 K; the search lets the outer 3 to 4 Å of each crystal mix, which for a reactive metal can take up most or all of the contact, as that may be only 11 Å thick", "the search is short and can miss the lowest arrangement, and the barriers have no image lowering or band bending", "the k-mesh is shifted to leave out the zone's centre, so states at a band's very edge aren't sampled; a negative barrier means that the Fermi level lies in the band, and its size is rough", "VASP supplied the band edges' small steps from the k-mesh to the true extrema, and the spin–orbit shift", "the two mixed elements' chemical potentials differ as the energies of formation of InP and GaP do, or as nearly as the contact allows", "InGaP₂ is an ordered crystal, which stands for the alloy with equal parts"], "caution": "Some of these results are doubtful; see the notes after them.", "electron_barrier_eV": 0.79, "hole_barrier_eV": 0.95, "hse06_band_gap_eV": 1.73, "interface_energy_J_per_m2": 0.71, "interface_energy_with_no_reservoir_J_per_m2": 0.95, "values_are": "means over the cells", "cells_without_a_result": 0, "barrier_standard_error_eV": 0.11, "barrier_standard_error_is": "from the difference between a cell's two interfaces", "chemical_potentials_against_the_elements_eV": {"In": -0.35, "Ga": -0.64, "P": -0.35, "Au": -0.73, "Al": -0.36}, "cells": [{"contact_face": "(100)", "contact_strains_percent": [-5.8, -5.8], "area_angstrom2": 64.1, "formula": "Al34Au16Ga16In16P36", "electron_barrier_eV": 0.59, "hole_barrier_eV": 1.14, "interface_energy_J_per_m2": 0.41, "k_mesh": [4, 4, 1], "largest_force_eV_per_angstrom": 0.042, "relaxation_settled": true, "thickest_mixed_layer_angstrom": 0.0, "contact_atoms": 50, "contact_atoms_over_3.6_angstrom_from_the_semiconductors": 40, "structure_from_the_learned_potential": {"lattice_angstrom": [[8.004, 0.0, 0.0], [0.0, 8.004, 0.0], [1.991, -2.035, 38.762]], "species": ["Al", "Al", "Al", "Al", "Al", "Al", "Al", "Al", "Au", "Au", "Au", "Au", "Al", "Al", "Al", "Al", "Al", "P", "P", "P", "P", "In", "In", "In", "In", "P", "P", "P", "P", "Ga", "Ga", "Ga", "Ga", "P", "P", "P", "P", "In", "In", "In", "In", "P", "P", "P", "P", "Ga", "Ga", "Ga", "Ga", "P", "P", "P", "P", "In", "In", "In", "In", "P", "P", "P", "P", "Ga", "Ga", "Ga", "Ga", "P", "P", "P", "P", "In", "In", "In", "In", "P", "P", "P", "P", "Ga", "Ga", "Ga", "Ga", "P", "P", "P", "P", "Al", "Al", "Al", "Al", "Al", "Au", "Au", "Au", "Au", "Al", "Al", "Al", "Al", "Al", "Al", "Al", "Al", "Au", "Au", "Au", "Au", "Al", "Al", "Al", "Al", "Al", "Al", "Al", "Al", "Au", "Au", "Au", "Au"], "cartesian_positions_angstrom": [[2.002, 2.011, -16.079], [2.005, 6.013, -16.113], [6.006, 6.013, -16.151], [4.024, 0.029, -16.082], [4.022, 3.992, -16.084], [7.989, 3.99, -16.083], [7.988, 0.028, -16.082], [6.006, 2.011, -16.085], [-0.005, 6.011, -14.526], [4.018, 6.012, -14.524], [4.049, 2.013, -14.408], [-0.043, 2.009, -14.405], [2.004, 2.009, -13.012], [7.926, 4.141, -12.872], [4.084, 7.891, -12.874], [4.077, 4.14, -12.871], [7.931, 7.885, -12.873], [2.0, 3.994, -11.505], [2.007, 0.026, -11.505], [6.002, 4.012, -11.456], [6.007, 8.008, -11.455], [6.006, 2.008, -9.924], [6.005, 6.01, -9.913], [2.003, 6.013, -9.863], [2.005, 2.01, -9.81], [7.99, 6.008, -8.342], [4.018, 6.009, -8.343], [7.979, 2.006, -8.327], [4.033, 2.007, -8.327], [0.002, 0.006, -7.02], [0.003, 4.008, -7.02], [4.006, 8.01, -7.02], [4.005, 4.009, -7.02], [6.006, -0.004, -5.724], [6.006, 4.006, -5.725], [2.004, 8.004, -5.727], [2.004, 4.002, -5.727], [6.003, 6.003, -4.164], [6.003, 2.001, -4.164], [2.001, 6.003, -4.164], [2.001, 2.001, -4.164], [8.004, 6.003, -2.616], [0.0, 2.001, -2.616], [4.002, 6.003, -2.616], [4.002, 2.001, -2.616], [0.0, 0.0, -1.308], [0.0, 4.002, -1.308], [4.002, 8.004, -1.308], [4.002, 4.002, -1.308], [6.003, 0.0, 0.0], [6.003, 4.002, 0.0], [2.001, 8.004, 0.0], [2.001, 4.002, 0.0], [6.003, 6.003, 1.549], [6.003, 2.001, 1.549], [2.001, 6.003, 1.549], [2.001, 2.001, 1.549], [8.004, 6.003, 3.098], [0.0, 2.001, 3.098], [4.002, 6.003, 3.098], [4.002, 2.001, 3.098], [0.0, 0.0, 4.406], [0.0, 4.002, 4.406], [4.002, 8.004, 4.406], [4.002, 4.002, 4.406], [6.005, -0.005, 5.718], [6.008, 3.996, 5.722], [2.001, 7.999, 5.719], [1.997, 3.997, 5.722], [1.996, 1.995, 7.261], [6.004, 6.0, 7.259], [6.003, 1.995, 7.26], [1.996, 6.001, 7.26], [4.001, 5.975, 8.808], [4.0, 2.006, 8.81], [8.001, 1.998, 8.832], [8.001, 5.987, 8.832], [3.997, 7.992, 10.048], [8.001, 7.995, 10.112], [4.0, 3.991, 10.156], [8.004, 3.992, 10.16], [6.001, 3.984, 11.454], [2.002, 3.982, 11.458], [2.023, 7.983, 11.5], [5.972, 7.985, 11.502], [6.102, 2.061, 12.88], [1.894, 2.056, 12.879], [1.891, 5.907, 12.879], [6.103, 5.907, 12.879], [3.996, 7.981, 13.044], [3.998, 2.026, 14.427], [3.998, 5.933, 14.426], [7.999, 5.964, 14.511], [8.0, 1.985, 14.51], [3.997, 3.979, 16.099], [5.986, 1.995, 16.084], [2.009, 1.994, 16.084], [2.009, 5.957, 16.084], [5.986, 5.957, 16.085], [7.998, 3.975, 16.135], [7.999, 7.977, 16.091], [3.996, 7.98, 16.088], [2.017, 3.975, 17.774], [2.015, 7.976, 17.728], [5.976, 3.975, 17.775], [5.98, 7.977, 17.728], [2.003, 5.987, 19.38], [2.002, 1.965, 19.38], [5.989, 5.988, 19.38], [5.989, 1.965, 19.38], [3.996, 3.977, 19.436], [3.996, 7.979, 19.375], [7.998, 3.977, 19.389], [7.998, 7.979, 19.329], [7.999, 1.945, 20.995], [7.999, 6.007, 20.994], [3.996, 1.948, 21.034], [3.997, 6.005, 21.034]]}, "structure_relaxed_in_r2scan": {"lattice_angstrom": [[8.004, 0.0, 0.0], [0.0, 8.004, 0.0], [1.995, -2.035, 38.765]], "species": ["Al", "Al", "Al", "Al", "Al", "Al", "Al", "Al", "Au", "Au", "Au", "Au", "Al", "Al", "Al", "Al", "Al", "P", "P", "P", "P", "In", "In", "In", "In", "P", "P", "P", "P", "Ga", "Ga", "Ga", "Ga", "P", "P", "P", "P", "In", "In", "In", "In", "P", "P", "P", "P", "Ga", "Ga", "Ga", "Ga", "P", "P", "P", "P", "In", "In", "In", "In", "P", "P", "P", "P", "Ga", "Ga", "Ga", "Ga", "P", "P", "P", "P", "In", "In", "In", "In", "P", "P", "P", "P", "Ga", "Ga", "Ga", "Ga", "P", "P", "P", "P", "Al", "Al", "Al", "Al", "Al", "Au", "Au", "Au", "Au", "Al", "Al", "Al", "Al", "Al", "Al", "Al", "Al", "Au", "Au", "Au", "Au", "Al", "Al", "Al", "Al", "Al", "Al", "Al", "Al", "Au", "Au", "Au", "Au"], "cartesian_positions_angstrom": [[2.004, 2.01, -16.138], [2.004, 6.012, -16.088], [6.006, 6.012, -16.151], [4.025, 0.02, -16.158], [4.025, 4.001, -16.158], [7.987, 4.0, -16.157], [7.988, 0.019, -16.158], [6.006, 2.01, -16.101], [-0.021, 6.012, -14.561], [4.029, 6.012, -14.562], [4.014, 2.01, -14.477], [-0.006, 2.009, -14.477], [2.004, 2.009, -13.009], [7.928, 4.137, -12.888], [4.082, 7.886, -12.888], [4.08, 4.138, -12.887], [7.929, 7.887, -12.887], [2.002, 4.01, -11.502], [2.003, 0.007, -11.502], [6.004, 4.002, -11.464], [6.005, 8.018, -11.464], [6.005, 2.008, -9.928], [6.004, 6.01, -9.936], [2.002, 6.01, -9.844], [2.003, 2.008, -9.817], [7.982, 6.007, -8.335], [4.027, 6.007, -8.335], [7.977, 2.005, -8.324], [4.032, 2.005, -8.324], [0.001, 0.004, -7.021], [0.001, 4.005, -7.021], [4.004, 8.008, -7.021], [4.004, 4.005, -7.021], [6.004, -0.002, -5.712], [6.004, 4.005, -5.712], [2.002, 8.004, -5.714], [2.002, 4.003, -5.714], [6.003, 6.003, -4.164], [6.003, 2.001, -4.164], [2.001, 6.003, -4.164], [2.001, 2.001, -4.164], [8.004, 6.003, -2.616], [0.0, 2.001, -2.616], [4.002, 6.003, -2.616], [4.002, 2.001, -2.616], [0.0, 0.0, -1.308], [0.0, 4.002, -1.308], [4.002, 8.004, -1.308], [4.002, 4.002, -1.308], [6.003, 0.0, 0.0], [6.003, 4.002, 0.0], [2.001, 8.004, 0.0], [2.001, 4.002, 0.0], [6.003, 6.003, 1.549], [6.003, 2.001, 1.549], [2.001, 6.003, 1.549], [2.001, 2.001, 1.549], [8.004, 6.003, 3.098], [0.0, 2.001, 3.098], [4.002, 6.003, 3.098], [4.002, 2.001, 3.098], [0.0, 0.0, 4.406], [0.0, 4.002, 4.406], [4.002, 8.004, 4.406], [4.002, 4.002, 4.406], [6.004, -0.004, 5.711], [6.006, 3.998, 5.713], [2.0, 8.0, 5.711], [1.997, 3.998, 5.713], [1.998, 1.994, 7.26], [6.003, 6.0, 7.26], [6.002, 1.994, 7.26], [1.998, 6.0, 7.26], [4.0, 5.972, 8.8], [4.0, 2.012, 8.801], [8.002, 2.003, 8.816], [8.002, 5.981, 8.816], [4.001, 7.993, 10.043], [8.002, 7.993, 10.076], [4.0, 3.992, 10.16], [8.003, 3.991, 10.165], [5.995, 3.988, 11.462], [2.005, 3.988, 11.463], [2.013, 7.99, 11.496], [5.988, 7.991, 11.496], [6.117, 2.062, 12.899], [1.882, 2.061, 12.899], [1.879, 5.912, 12.899], [6.12, 5.913, 12.898], [4.0, 7.985, 13.054], [3.999, 2.0, 14.489], [4.0, 5.962, 14.488], [8.001, 5.948, 14.564], [8.001, 2.012, 14.562], [3.999, 3.98, 16.125], [5.993, 2.001, 16.161], [2.006, 2.001, 16.161], [2.006, 5.956, 16.161], [5.993, 5.956, 16.161], [8.001, 3.979, 16.163], [8.001, 7.982, 16.078], [3.999, 7.982, 16.146], [2.019, 3.978, 17.779], [2.008, 7.98, 17.734], [5.979, 3.978, 17.779], [5.991, 7.98, 17.734], [2.001, 5.984, 19.386], [2.001, 1.972, 19.386], [5.997, 5.984, 19.386], [5.997, 1.972, 19.386], [3.999, 3.978, 19.418], [3.999, 7.98, 19.38], [8.001, 3.978, 19.389], [8.001, 7.98, 19.353], [8.001, 1.952, 20.997], [8.001, 6.003, 20.997], [3.999, 1.962, 21.029], [3.999, 5.993, 21.029]]}}, {"contact_face": "(100)", "contact_strains_percent": [5.3, 5.3], "area_angstrom2": 80.1, "formula": "Al35Au16Ga20In20P45", "electron_barrier_eV": 0.9, "hole_barrier_eV": 0.83, "interface_energy_J_per_m2": 0.75, "rough_electron_barriers_at_the_semiconductors_upper_and_lower_faces_from_the_field_in_its_middle_eV": [0.74, 1.07], "k_mesh": [4, 4, 1], "largest_force_eV_per_angstrom": 0.048, "relaxation_settled": true, "thickest_mixed_layer_angstrom": 0.0, "contact_atoms": 51, "contact_atoms_over_3.6_angstrom_from_the_semiconductors": 36, "structure_from_the_learned_potential": {"lattice_angstrom": [[4.002, 8.004, 0.0], [-8.004, 4.002, 0.0], [0.981, -3.051, 36.414]], "species": ["Al", "Al", "Al", "Al", "Al", "Al", "Al", "Al", "Au", "Au", "Au", "Au", "Al", "Al", "Al", "Al", "Al", "P", "P", "P", "P", "P", "In", "In", "In", "In", "In", "P", "P", "P", "P", "P", "Ga", "Ga", "Ga", "Ga", "Ga", "P", "P", "P", "P", "P", "In", "In", "In", "In", "In", "P", "P", "P", "P", "P", "Ga", "Ga", "Ga", "Ga", "Ga", "P", "P", "P", "P", "P", "In", "In", "In", "In", "In", "P", "P", "P", "P", "P", "Ga", "Ga", "Ga", "Ga", "Ga", "P", "P", "P", "P", "P", "In", "In", "In", "In", "In", "P", "P", "P", "P", "P", "Ga", "Ga", "Ga", "Ga", "Ga", "P", "P", "P", "P", "P", "Al", "Al", "Al", "Al", "Al", "Al", "Au", "Au", "Au", "Au", "Al", "Al", "Al", "Al", "Al", "Al", "Al", "Al", "Au", "Au", "Au", "Au", "Al", "Al", "Al", "Al", "Al", "Al", "Al", "Al", "Au", "Au", "Au", "Au"], "cartesian_positions_angstrom": [[-3.88, 3.546, -15.438], [-0.086, 0.525, -15.42], [-2.509, 10.017, -15.32], [-5.415, 6.072, -15.307], [1.626, 4.706, -15.264], [-1.599, 7.353, -15.284], [1.274, 7.662, -15.265], [-1.229, 4.352, -15.244], [-3.216, 5.759, -14.188], [-4.72, 10.282, -14.221], [-0.305, 9.404, -14.226], [0.389, 2.64, -14.178], [-4.001, 8.029, -12.978], [0.038, 0.345, -12.734], [-4.018, 3.664, -12.74], [0.035, 7.379, -12.612], [-0.047, 4.69, -12.602], [-5.972, 8.002, -11.516], [-2.041, 8.019, -11.504], [-5.992, 4.008, -11.451], [2.063, 8.012, -11.431], [-2.055, 4.011, -11.42], [-5.99, 6.041, -9.903], [-2.011, 9.985, -9.898], [2.084, 5.978, -9.89], [-2.085, 6.044, -9.883], [-1.998, 2.005, -9.85], [0.001, 6.009, -8.397], [-0.015, 10.01, -8.327], [0.019, 2.005, -8.328], [-3.972, 10.004, -8.292], [-4.035, 6.015, -8.29], [-4.005, 4.002, -7.013], [-4.0, 8.01, -6.994], [0.008, 0.01, -7.014], [0.004, 4.025, -7.05], [0.002, 7.991, -7.048], [-6.0, 4.001, -5.705], [1.992, 4.008, -5.712], [1.998, 8.002, -5.722], [-1.991, 4.004, -5.724], [-1.987, 7.998, -5.712], [-2.001, 10.005, -4.164], [-6.003, 6.003, -4.164], [2.001, 6.003, -4.164], [-2.001, 2.001, -4.164], [-2.001, 6.003, -4.164], [0.0, 10.005, -2.616], [-4.002, 6.003, -2.616], [-4.002, 10.005, -2.616], [0.0, 2.001, -2.616], [0.0, 6.003, -2.616], [-4.002, 4.002, -1.308], [-4.002, 8.004, -1.308], [0.0, 0.0, -1.308], [0.0, 4.002, -1.308], [0.0, 8.004, -1.308], [-6.003, 4.002, 0.0], [2.001, 4.002, 0.0], [2.001, 8.004, 0.0], [-2.001, 4.002, 0.0], [-2.001, 8.004, 0.0], [-2.001, 10.005, 1.549], [-6.003, 6.003, 1.549], [2.001, 6.003, 1.549], [-2.001, 2.001, 1.549], [-2.001, 6.003, 1.549], [0.0, 10.005, 3.098], [-4.002, 6.003, 3.098], [-4.002, 10.005, 3.098], [0.0, 2.001, 3.098], [0.0, 6.003, 3.098], [-4.002, 4.002, 4.406], [-4.002, 8.004, 4.406], [0.0, 0.0, 4.406], [0.0, 4.002, 4.406], [0.0, 8.004, 4.406], [-6.002, 3.996, 5.701], [1.997, 4.002, 5.723], [1.994, 7.99, 5.714], [-1.993, 4.008, 5.714], [-1.996, 7.994, 5.722], [-2.004, 1.997, 7.241], [-6.001, 5.989, 7.25], [-2.007, 10.009, 7.251], [-1.976, 5.998, 7.276], [1.974, 6.001, 7.276], [-0.004, 1.945, 8.798], [-4.003, 2.036, 8.8], [-3.999, 5.963, 8.801], [-4.009, 10.023, 8.804], [-0.001, 5.992, 8.894], [-4.005, 7.992, 10.005], [0.08, 8.078, 10.12], [-0.084, 3.904, 10.121], [-3.961, 4.0, 10.166], [3.958, 7.986, 10.166], [-6.003, 3.986, 11.46], [-5.973, 7.926, 11.43], [-2.037, 8.045, 11.434], [2.001, 8.023, 11.535], [-2.005, 3.94, 11.538], [-1.356, 5.993, 12.669], [1.344, 5.97, 12.667], [-5.937, 5.904, 12.843], [-2.067, 10.07, 12.837], [-2.009, 1.978, 13.05], [-4.002, 7.985, 13.104], [-3.41, 5.837, 14.306], [-4.603, 10.137, 14.302], [0.153, 2.682, 14.368], [-0.162, 9.289, 14.368], [1.562, 4.669, 15.376], [-0.0, 0.408, 15.384], [-1.571, 7.298, 15.371], [-4.014, 3.563, 15.385], [-1.384, 4.409, 15.385], [1.371, 7.546, 15.358], [-5.593, 6.077, 15.592], [-2.421, 9.892, 15.578], [-6.006, 3.982, 17.014], [-2.002, 1.977, 16.66], [-4.02, 7.99, 16.698], [-0.009, 5.981, 16.951], [-4.919, 6.007, 18.323], [-1.047, 3.956, 18.255], [-3.113, 9.981, 18.271], [1.045, 7.995, 18.204], [-0.083, 0.96, 18.273], [-3.904, 3.006, 18.253], [2.026, 4.993, 18.258], [-2.071, 6.977, 18.235], [-0.996, 9.005, 19.551], [2.972, 6.975, 19.837], [-2.976, 4.991, 19.799], [0.985, 2.961, 19.561]]}, "structure_relaxed_in_r2scan": {"lattice_angstrom": [[4.002, 8.004, 0.0], [-8.004, 4.002, 0.0], [1.01, -3.038, 36.436]], "species": ["Al", "Al", "Al", "Al", "Al", "Al", "Al", "Al", "Au", "Au", "Au", "Au", "Al", "Al", "Al", "Al", "Al", "P", "P", "P", "P", "P", "In", "In", "In", "In", "In", "P", "P", "P", "P", "P", "Ga", "Ga", "Ga", "Ga", "Ga", "P", "P", "P", "P", "P", "In", "In", "In", "In", "In", "P", "P", "P", "P", "P", "Ga", "Ga", "Ga", "Ga", "Ga", "P", "P", "P", "P", "P", "In", "In", "In", "In", "In", "P", "P", "P", "P", "P", "Ga", "Ga", "Ga", "Ga", "Ga", "P", "P", "P", "P", "P", "In", "In", "In", "In", "In", "P", "P", "P", "P", "P", "Ga", "Ga", "Ga", "Ga", "Ga", "P", "P", "P", "P", "P", "Al", "Al", "Al", "Al", "Al", "Al", "Au", "Au", "Au", "Au", "Al", "Al", "Al", "Al", "Al", "Al", "Al", "Al", "Au", "Au", "Au", "Au", "Al", "Al", "Al", "Al", "Al", "Al", "Al", "Al", "Au", "Au", "Au", "Au"], "cartesian_positions_angstrom": [[-3.9, 3.516, -15.42], [-0.116, 0.591, -15.401], [-2.514, 9.988, -15.311], [-5.412, 6.086, -15.311], [1.622, 4.719, -15.259], [-1.584, 7.312, -15.27], [1.269, 7.638, -15.277], [-1.236, 4.314, -15.247], [-3.236, 5.738, -14.205], [-4.707, 10.301, -14.229], [-0.304, 9.376, -14.204], [0.415, 2.661, -14.108], [-3.984, 8.015, -12.984], [0.051, 0.33, -12.728], [-4.018, 3.679, -12.732], [0.038, 7.36, -12.572], [-0.069, 4.71, -12.564], [-5.966, 7.996, -11.534], [-2.041, 8.03, -11.496], [-5.986, 4.014, -11.45], [2.064, 8.02, -11.434], [-2.06, 4.007, -11.407], [-5.979, 6.045, -9.91], [-2.014, 9.992, -9.901], [2.098, 5.976, -9.906], [-2.101, 6.047, -9.885], [-1.994, 2.004, -9.851], [0.004, 6.008, -8.415], [-0.014, 10.006, -8.334], [0.027, 2.008, -8.336], [-3.97, 10.003, -8.291], [-4.039, 6.017, -8.281], [-4.005, 3.996, -7.016], [-4.002, 8.011, -6.987], [0.007, 0.013, -7.018], [0.002, 4.028, -7.057], [0.004, 7.986, -7.056], [-6.002, 4.002, -5.705], [1.988, 4.01, -5.71], [1.998, 8.005, -5.722], [-1.993, 4.004, -5.723], [-1.986, 7.999, -5.712], [-2.001, 10.005, -4.164], [-6.003, 6.003, -4.164], [2.001, 6.003, -4.164], [-2.001, 2.001, -4.164], [-2.001, 6.003, -4.164], [0.0, 10.005, -2.616], [-4.002, 6.003, -2.616], [-4.002, 10.005, -2.616], [0.0, 2.001, -2.616], [0.0, 6.003, -2.616], [-4.002, 4.002, -1.308], [-4.002, 8.004, -1.308], [0.0, 0.0, -1.308], [0.0, 4.002, -1.308], [0.0, 8.004, -1.308], [-6.003, 4.002, 0.0], [2.001, 4.002, 0.0], [2.001, 8.004, 0.0], [-2.001, 4.002, 0.0], [-2.001, 8.004, 0.0], [-2.001, 10.005, 1.549], [-6.003, 6.003, 1.549], [2.001, 6.003, 1.549], [-2.001, 2.001, 1.549], [-2.001, 6.003, 1.549], [0.0, 10.005, 3.098], [-4.002, 6.003, 3.098], [-4.002, 10.005, 3.098], [0.0, 2.001, 3.098], [0.0, 6.003, 3.098], [-4.002, 4.002, 4.406], [-4.002, 8.004, 4.406], [0.0, 0.0, 4.406], [0.0, 4.002, 4.406], [0.0, 8.004, 4.406], [-6.004, 3.998, 5.703], [1.998, 4.005, 5.722], [1.993, 7.992, 5.713], [-1.995, 4.009, 5.714], [-2.0, 7.996, 5.723], [-2.005, 1.997, 7.241], [-6.0, 5.992, 7.252], [-2.012, 10.008, 7.254], [-1.977, 5.998, 7.283], [1.97, 6.002, 7.282], [-0.005, 1.935, 8.786], [-4.006, 2.052, 8.788], [-4.001, 5.976, 8.806], [-4.013, 10.021, 8.808], [-0.003, 5.998, 8.893], [-4.008, 7.997, 10.031], [0.078, 8.095, 10.108], [-0.085, 3.898, 10.102], [-3.969, 4.007, 10.164], [3.954, 7.987, 10.168], [-6.012, 3.995, 11.472], [-5.994, 7.931, 11.435], [-2.022, 8.058, 11.438], [1.995, 8.045, 11.529], [-2.01, 3.952, 11.514], [-1.352, 6.001, 12.655], [1.347, 5.979, 12.661], [-5.958, 5.926, 12.839], [-2.074, 10.066, 12.837], [-1.996, 2.007, 13.039], [-4.011, 7.992, 13.159], [-3.386, 5.819, 14.31], [-4.629, 10.159, 14.321], [0.159, 2.66, 14.381], [-0.169, 9.304, 14.351], [1.575, 4.654, 15.428], [-0.006, 0.404, 15.411], [-1.576, 7.309, 15.398], [-3.984, 3.552, 15.38], [-1.373, 4.414, 15.361], [1.359, 7.56, 15.36], [-5.57, 6.077, 15.584], [-2.439, 9.876, 15.578], [-5.973, 3.967, 17.016], [-1.982, 1.952, 16.768], [-4.017, 8.0, 16.763], [-0.019, 5.982, 16.963], [-4.906, 6.005, 18.308], [-1.004, 3.94, 18.247], [-3.104, 9.995, 18.286], [1.027, 7.975, 18.239], [-0.042, 0.929, 18.297], [-3.897, 2.985, 18.257], [2.012, 5.006, 18.266], [-2.059, 6.993, 18.243], [-1.005, 9.013, 19.577], [2.964, 6.971, 19.791], [-2.943, 4.984, 19.728], [1.008, 2.946, 19.552]]}}, {"contact_face": "(110)", "contact_strains_percent": [-0.1, -5.8], "area_angstrom2": 96.1, "formula": "Al52Au25Ga24In24P55", "electron_barrier_eV": 0.81, "hole_barrier_eV": 0.93, "interface_energy_J_per_m2": 0.85, "rough_electron_barriers_at_the_semiconductors_upper_and_lower_faces_from_the_field_in_its_middle_eV": [0.86, 0.76], "k_mesh": [6, 2, 1], "largest_force_eV_per_angstrom": 0.053, "relaxation_settled": true, "thickest_mixed_layer_angstrom": 1.0, "contact_atoms": 77, "contact_atoms_over_3.6_angstrom_from_the_semiconductors": 56, "structure_from_the_learned_potential": {"lattice_angstrom": [[4.002, 4.002, 0.0], [-12.006, 12.006, 0.0], [0.82, 0.012, 39.295]], "species": ["Al", "Al", "Al", "Al", "Al", "Al", "Au", "Al", "Au", "Au", "Al", "Au", "Au", "P", "Au", "Al", "Al", "Al", "Al", "Al", "Al", "P", "P", "P", "P", "P", "P", "In", "In", "In", "In", "In", "In", "P", "P", "P", "P", "P", "P", "Ga", "Ga", "Ga", "Ga", "Ga", "Ga", "P", "P", "P", "P", "P", "P", "In", "In", "In", "In", "In", "In", "P", "P", "P", "P", "P", "P", "Ga", "Ga", "Ga", "Ga", "Ga", "Ga", "P", "P", "P", "P", "P", "P", "In", "In", "In", "In", "In", "In", "P", "P", "P", "P", "P", "P", "Ga", "Ga", "Ga", "Ga", "Ga", "Ga", "P", "P", "P", "P", "P", "P", "In", "In", "In", "In", "In", "In", "P", "P", "P", "P", "P", "P", "Ga", "Ga", "Ga", "Ga", "Ga", "Ga", "P", "P", "P", "P", "P", "P", "Al", "Al", "Al", "Al", "Al", "Al", "Au", "Au", "Au", "Au", "Al", "Au", "Au", "Al", "Au", "Al", "Al", "Al", "Al", "Al", "Al", "Al", "Al", "Al", "Al", "Al", "Al", "Al", "Al", "Au", "Au", "Au", "Au", "Al", "Al", "Al", "Al", "Al", "Al", "Al", "Al", "Au", "Au", "Au", "Au", "Al", "Al", "Al", "Al", "Al", "Al", "Al", "Al", "Au", "Au", "Au", "Au"], "cartesian_positions_angstrom": [[-1.321, 8.079, -15.489], [-0.011, 3.573, -15.602], [-9.271, 12.35, -15.228], [-4.268, 11.311, -15.188], [-6.217, 9.309, -15.222], [2.058, 5.48, -15.184], [-6.82, 11.794, -15.084], [-7.112, 14.358, -15.021], [-3.701, 8.844, -15.074], [2.41, 2.86, -15.114], [-5.991, 5.99, -13.506], [-0.436, 5.876, -14.704], [-3.602, 5.97, -14.556], [-0.053, 2.096, -13.775], [-7.147, 8.27, -13.109], [-5.532, 12.905, -13.214], [0.171, 7.866, -13.071], [3.828, 3.878, -12.947], [-8.145, 11.158, -12.839], [-0.089, 4.23, -12.744], [-3.724, 7.757, -12.757], [-10.14, 11.895, -11.61], [1.936, 4.039, -11.48], [-1.74, 8.122, -11.547], [-2.053, 4.051, -11.465], [-6.426, 11.932, -11.317], [-5.592, 7.977, -11.317], [1.957, 1.925, -10.014], [-6.133, 14.029, -9.86], [-5.932, 9.986, -9.804], [-5.924, 5.987, -9.787], [-1.971, 2.027, -9.904], [-1.992, 6.055, -9.912], [-8.04, 9.981, -8.375], [-3.943, 10.024, -8.278], [-8.114, 14.019, -8.331], [0.014, 2.0, -8.361], [0.015, 6.019, -8.365], [-3.927, 6.019, -8.276], [-8.005, 8.038, -6.997], [-8.038, 12.004, -7.051], [-3.957, 3.988, -7.011], [-3.972, 8.016, -6.979], [-0.037, 0.01, -7.029], [0.012, 4.002, -7.052], [-6.025, 12.002, -5.733], [-10.026, 11.997, -5.729], [-1.963, 8.008, -5.712], [-5.992, 8.011, -5.714], [1.986, 4.01, -5.716], [-1.97, 3.997, -5.72], [-6.003, 10.005, -4.164], [-10.005, 10.005, -4.164], [-2.001, 6.003, -4.164], [-6.003, 6.003, -4.164], [-10.005, 14.007, -4.164], [-2.001, 2.001, -4.164], [-4.002, 10.005, -2.616], [-8.004, 10.005, -2.616], [0.0, 6.003, -2.616], [-4.002, 6.003, -2.616], [-8.004, 14.007, -2.616], [0.0, 2.001, -2.616], [-8.004, 8.004, -1.308], [-8.004, 12.006, -1.308], [-4.002, 4.002, -1.308], [-4.002, 8.004, -1.308], [0.0, 0.0, -1.308], [0.0, 4.002, -1.308], [-6.003, 12.006, 0.0], [-10.005, 12.006, 0.0], [-2.001, 8.004, 0.0], [-6.003, 8.004, 0.0], [2.001, 4.002, 0.0], [-2.001, 4.002, 0.0], [-6.003, 10.005, 1.549], [-10.005, 10.005, 1.549], [-2.001, 6.003, 1.549], [-6.003, 6.003, 1.549], [-10.005, 14.007, 1.549], [-2.001, 2.001, 1.549], [-4.002, 10.005, 3.098], [-8.004, 10.005, 3.098], [0.0, 6.003, 3.098], [-4.002, 6.003, 3.098], [-8.004, 14.007, 3.098], [0.0, 2.001, 3.098], [-8.004, 8.004, 4.406], [-8.004, 12.006, 4.406], [-4.002, 4.002, 4.406], [-4.002, 8.004, 4.406], [0.0, 0.0, 4.406], [0.0, 4.002, 4.406], [-6.005, 12.001, 5.742], [-9.995, 12.019, 5.716], [-1.999, 7.985, 5.701], [-6.018, 7.981, 5.717], [2.004, 4.009, 5.706], [-1.997, 3.997, 5.694], [-2.024, 9.969, 7.26], [-1.976, 5.986, 7.247], [-6.074, 9.972, 7.275], [-9.97, 10.03, 7.274], [-2.001, 2.012, 7.248], [2.017, 2.022, 7.264], [-4.052, 9.868, 8.78], [-3.986, 5.91, 8.771], [-7.975, 14.117, 8.806], [-0.002, 2.07, 8.795], [0.016, 5.992, 8.821], [-8.028, 10.014, 8.92], [-4.041, 11.856, 10.074], [-3.989, 7.858, 10.113], [-8.025, 12.157, 10.135], [-0.047, 0.112, 10.133], [-3.97, 3.971, 10.143], [0.024, 4.023, 10.154], [-6.039, 7.53, 11.285], [-10.046, 12.41, 11.382], [-6.014, 11.962, 11.479], [-1.967, 7.767, 11.465], [-1.969, 3.994, 11.519], [1.994, 4.175, 11.522], [-2.062, 9.651, 12.851], [2.032, 2.259, 12.914], [-1.758, 5.882, 12.936], [-2.097, 2.117, 12.942], [-6.936, 10.802, 13.342], [-4.984, 12.932, 13.391], [-9.49, 11.37, 13.422], [-6.467, 8.348, 13.472], [-4.04, 6.74, 13.901], [0.097, 5.927, 14.812], [0.374, 3.323, 15.018], [-2.877, 8.958, 15.292], [-9.069, 14.758, 15.242], [-4.301, 4.508, 15.191], [-5.974, 11.846, 15.482], [-6.542, 14.363, 15.469], [-5.396, 9.334, 15.508], [-8.477, 12.297, 15.519], [-3.47, 11.4, 15.563], [2.572, 5.265, 15.325], [-2.217, 6.504, 15.613], [-6.965, 10.848, 17.656], [-9.951, 13.846, 17.536], [-0.837, 4.874, 17.424], [-3.889, 7.897, 17.577], [-8.018, 15.829, 17.446], [1.033, 6.842, 17.307], [-1.898, 9.83, 17.558], [-4.958, 12.818, 17.666], [-0.429, 2.372, 17.378], [-3.377, 5.354, 17.532], [-6.408, 8.351, 17.674], [-9.503, 11.317, 17.65], [-6.435, 14.329, 19.818], [2.616, 5.403, 19.622], [-0.382, 8.386, 19.722], [-3.438, 11.356, 19.802], [0.57, 3.373, 19.587], [-2.403, 6.348, 19.746], [-5.426, 9.317, 19.842], [-8.485, 12.339, 19.79], [0.111, 5.88, 19.668], [-2.907, 8.854, 19.763], [-5.965, 11.822, 19.831], [-8.925, 14.879, 19.7], [-9.856, 13.869, 21.88], [-0.91, 5.034, 22.079], [-3.877, 7.846, 22.0], [-6.961, 10.826, 21.984], [1.132, 6.834, 21.912], [-1.918, 9.819, 21.947], [-4.979, 12.814, 21.997], [-7.977, 15.919, 21.884], [-3.393, 5.356, 21.908], [-6.449, 8.318, 21.977], [-9.492, 11.333, 21.997], [-0.377, 2.443, 21.8]]}, "structure_relaxed_in_r2scan": {"lattice_angstrom": [[4.002, 4.002, 0.0], [-12.006, 12.006, 0.0], [0.828, 0.012, 39.235]], "species": ["Al", "Al", "Al", "Al", "Al", "Al", "Au", "Al", "Au", "Au", "Al", "Au", "Au", "P", "Au", "Al", "Al", "Al", "Al", "Al", "Al", "P", "P", "P", "P", "P", "P", "In", "In", "In", "In", "In", "In", "P", "P", "P", "P", "P", "P", "Ga", "Ga", "Ga", "Ga", "Ga", "Ga", "P", "P", "P", "P", "P", "P", "In", "In", "In", "In", "In", "In", "P", "P", "P", "P", "P", "P", "Ga", "Ga", "Ga", "Ga", "Ga", "Ga", "P", "P", "P", "P", "P", "P", "In", "In", "In", "In", "In", "In", "P", "P", "P", "P", "P", "P", "Ga", "Ga", "Ga", "Ga", "Ga", "Ga", "P", "P", "P", "P", "P", "P", "In", "In", "In", "In", "In", "In", "P", "P", "P", "P", "P", "P", "Ga", "Ga", "Ga", "Ga", "Ga", "Ga", "P", "P", "P", "P", "P", "P", "Al", "Al", "Al", "Al", "Al", "Al", "Au", "Au", "Au", "Au", "Al", "Au", "Au", "Al", "Au", "Al", "Al", "Al", "Al", "Al", "Al", "Al", "Al", "Al", "Al", "Al", "Al", "Al", "Al", "Au", "Au", "Au", "Au", "Al", "Al", "Al", "Al", "Al", "Al", "Al", "Al", "Au", "Au", "Au", "Au", "Al", "Al", "Al", "Al", "Al", "Al", "Al", "Al", "Au", "Au", "Au", "Au"], "cartesian_positions_angstrom": [[-1.322, 8.091, -15.478], [-0.007, 3.571, -15.578], [-9.251, 12.334, -15.212], [-4.268, 11.325, -15.18], [-6.228, 9.32, -15.197], [2.096, 5.479, -15.156], [-6.806, 11.797, -15.098], [-7.125, 14.341, -15.044], [-3.703, 8.855, -15.085], [2.406, 2.855, -15.138], [-6.041, 6.039, -13.487], [-0.395, 5.905, -14.751], [-3.704, 6.001, -14.54], [-0.003, 2.096, -13.761], [-7.18, 8.306, -13.072], [-5.565, 12.929, -13.214], [0.153, 7.883, -13.051], [3.834, 3.884, -12.944], [-8.105, 11.111, -12.835], [-0.088, 4.236, -12.747], [-3.718, 7.789, -12.757], [-10.118, 11.896, -11.621], [1.941, 4.043, -11.485], [-1.746, 8.051, -11.524], [-2.057, 4.051, -11.472], [-6.444, 11.925, -11.313], [-5.562, 7.957, -11.316], [1.954, 1.924, -10.028], [-6.135, 14.032, -9.876], [-5.926, 9.982, -9.818], [-5.918, 5.951, -9.812], [-1.964, 2.025, -9.912], [-1.991, 6.027, -9.893], [-8.039, 9.97, -8.391], [-3.936, 10.015, -8.289], [-8.114, 14.018, -8.337], [0.02, 1.999, -8.36], [0.025, 6.006, -8.355], [-3.936, 6.009, -8.274], [-8.007, 8.031, -7.008], [-8.035, 11.993, -7.063], [-3.96, 3.981, -7.011], [-3.978, 8.011, -6.986], [-0.033, 0.005, -7.034], [0.016, 3.996, -7.049], [-6.026, 12.002, -5.733], [-10.024, 11.998, -5.73], [-1.969, 8.006, -5.709], [-5.996, 8.012, -5.712], [1.991, 4.008, -5.711], [-1.972, 3.996, -5.714], [-6.003, 10.005, -4.164], [-10.005, 10.005, -4.164], [-2.001, 6.003, -4.164], [-6.003, 6.003, -4.164], [-10.005, 14.007, -4.164], [-2.001, 2.001, -4.164], [-4.002, 10.005, -2.616], [-8.004, 10.005, -2.616], [0.0, 6.003, -2.616], [-4.002, 6.003, -2.616], [-8.004, 14.007, -2.616], [0.0, 2.001, -2.616], [-8.004, 8.004, -1.308], [-8.004, 12.006, -1.308], [-4.002, 4.002, -1.308], [-4.002, 8.004, -1.308], [0.0, 0.0, -1.308], [0.0, 4.002, -1.308], [-6.003, 12.006, 0.0], [-10.005, 12.006, 0.0], [-2.001, 8.004, 0.0], [-6.003, 8.004, 0.0], [2.001, 4.002, 0.0], [-2.001, 4.002, 0.0], [-6.003, 10.005, 1.549], [-10.005, 10.005, 1.549], [-2.001, 6.003, 1.549], [-6.003, 6.003, 1.549], [-10.005, 14.007, 1.549], [-2.001, 2.001, 1.549], [-4.002, 10.005, 3.098], [-8.004, 10.005, 3.098], [0.0, 6.003, 3.098], [-4.002, 6.003, 3.098], [-8.004, 14.007, 3.098], [0.0, 2.001, 3.098], [-8.004, 8.004, 4.406], [-8.004, 12.006, 4.406], [-4.002, 4.002, 4.406], [-4.002, 8.004, 4.406], [0.0, 0.0, 4.406], [0.0, 4.002, 4.406], [-6.005, 12.002, 5.746], [-9.994, 12.022, 5.719], [-2.0, 7.987, 5.704], [-6.02, 7.983, 5.721], [2.003, 4.006, 5.708], [-1.997, 3.993, 5.691], [-2.025, 9.97, 7.27], [-1.97, 5.979, 7.245], [-6.073, 9.972, 7.291], [-9.963, 10.032, 7.286], [-2.0, 2.009, 7.251], [2.018, 2.02, 7.278], [-4.048, 9.864, 8.8], [-3.979, 5.907, 8.761], [-7.972, 14.126, 8.816], [-0.008, 2.064, 8.799], [0.017, 5.988, 8.818], [-8.025, 10.015, 8.942], [-4.044, 11.856, 10.096], [-3.964, 7.842, 10.116], [-8.026, 12.164, 10.146], [-0.057, 0.116, 10.153], [-3.962, 3.97, 10.138], [0.015, 4.019, 10.162], [-6.024, 7.466, 11.263], [-10.043, 12.458, 11.37], [-6.02, 11.957, 11.497], [-1.952, 7.751, 11.468], [-1.978, 4.0, 11.522], [1.981, 4.193, 11.54], [-2.059, 9.618, 12.854], [2.017, 2.272, 12.915], [-1.756, 5.874, 12.948], [-2.11, 2.14, 12.954], [-6.938, 10.777, 13.342], [-4.985, 12.961, 13.386], [-9.555, 11.394, 13.434], [-6.392, 8.332, 13.447], [-4.046, 6.73, 13.894], [0.094, 5.91, 14.891], [0.39, 3.3, 15.069], [-2.887, 8.967, 15.342], [-9.052, 14.745, 15.264], [-4.309, 4.508, 15.221], [-5.959, 11.834, 15.444], [-6.516, 14.34, 15.514], [-5.415, 9.347, 15.536], [-8.461, 12.269, 15.518], [-3.456, 11.42, 15.543], [2.588, 5.27, 15.329], [-2.232, 6.5, 15.616], [-6.952, 10.854, 17.631], [-9.946, 13.852, 17.551], [-0.826, 4.858, 17.394], [-3.896, 7.888, 17.578], [-8.002, 15.83, 17.454], [1.059, 6.833, 17.341], [-1.899, 9.843, 17.586], [-4.962, 12.841, 17.611], [-0.421, 2.358, 17.391], [-3.375, 5.341, 17.515], [-6.432, 8.35, 17.669], [-9.483, 11.34, 17.645], [-6.454, 14.357, 19.786], [2.614, 5.403, 19.626], [-0.391, 8.388, 19.687], [-3.425, 11.349, 19.807], [0.56, 3.368, 19.578], [-2.409, 6.352, 19.712], [-5.426, 9.343, 19.807], [-8.47, 12.359, 19.761], [0.098, 5.873, 19.662], [-2.922, 8.847, 19.753], [-5.947, 11.856, 19.778], [-8.935, 14.9, 19.678], [-9.872, 13.881, 21.815], [-0.92, 5.04, 22.064], [-3.884, 7.844, 21.973], [-6.952, 10.846, 21.934], [1.126, 6.847, 21.858], [-1.934, 9.847, 21.894], [-4.975, 12.831, 21.957], [-7.97, 15.921, 21.842], [-3.406, 5.357, 21.852], [-6.439, 8.349, 21.944], [-9.481, 11.358, 21.943], [-0.396, 2.458, 21.779]]}}, {"contact_face": "(110)", "contact_strains_percent": [-0.1, -5.8], "area_angstrom2": 96.1, "formula": "Al55Au28Ga24In24P52", "electron_barrier_eV": 0.85, "hole_barrier_eV": 0.89, "interface_energy_J_per_m2": 0.82, "rough_electron_barriers_at_the_semiconductors_upper_and_lower_faces_from_the_field_in_its_middle_eV": [1.24, 0.45], "k_mesh": [4, 2, 1], "largest_force_eV_per_angstrom": 0.059, "relaxation_settled": true, "thickest_mixed_layer_angstrom": 0.0, "contact_atoms": 83, "contact_atoms_over_3.6_angstrom_from_the_semiconductors": 66, "structure_from_the_learned_potential": {"lattice_angstrom": [[8.004, 0.0, 0.0], [0.0, 12.006, 0.0], [1.98, -5.055, 39.447]], "species": ["Al", "Al", "Al", "Al", "Al", "Al", "Al", "Al", "Au", "Au", "Au", "Au", "Au", "Au", "Au", "Au", "Al", "Al", "Al", "Al", "Al", "Al", "Al", "P", "P", "P", "P", "P", "P", "In", "In", "In", "In", "In", "In", "P", "P", "P", "P", "P", "P", "Ga", "Ga", "Ga", "Ga", "Ga", "Ga", "P", "P", "P", "P", "P", "P", "In", "In", "In", "In", "In", "In", "P", "P", "P", "P", "P", "P", "Ga", "Ga", "Ga", "Ga", "Ga", "Ga", "P", "P", "P", "P", "P", "P", "In", "In", "In", "In", "In", "In", "P", "P", "P", "P", "P", "P", "Ga", "Ga", "Ga", "Ga", "Ga", "Ga", "P", "P", "P", "P", "P", "P", "In", "In", "In", "In", "In", "In", "P", "P", "P", "P", "P", "P", "Ga", "Ga", "Ga", "Ga", "Ga", "Ga", "P", "P", "P", "P", "Al", "Al", "Au", "Au", "Al", "Al", "Al", "Al", "Al", "Al", "Au", "Au", "Al", "Al", "Al", "Al", "Au", "Au", "Au", "Au", "Al", "Al", "Al", "Al", "Al", "Al", "Al", "Al", "Al", "Al", "Al", "Al", "Au", "Au", "Au", "Au", "Al", "Al", "Al", "Al", "Al", "Al", "Al", "Al", "Au", "Au", "Au", "Au", "Al", "Al", "Al", "Al", "Al", "Al", "Al", "Al", "Au", "Au", "Au", "Au"], "cartesian_positions_angstrom": [[2.012, 10.425, -15.62], [2.008, 1.575, -15.536], [6.012, 1.56, -15.554], [6.011, 10.477, -15.672], [2.018, 7.619, -15.404], [2.01, 4.319, -15.286], [6.019, 4.291, -15.286], [6.011, 7.793, -15.31], [3.999, 12.007, -15.58], [0.02, 12.004, -15.578], [-0.009, 6.024, -14.996], [4.036, 6.013, -14.996], [-0.11, 9.587, -14.081], [4.129, 9.595, -14.079], [0.002, 2.503, -14.159], [4.013, 2.505, -14.16], [2.008, 9.728, -12.811], [4.038, 0.105, -12.976], [7.966, 0.098, -12.976], [4.053, 7.462, -12.772], [7.97, 7.461, -12.767], [7.993, 4.552, -12.767], [4.02, 4.55, -12.765], [2.001, 11.959, -11.599], [6.003, 0.03, -11.59], [6.01, 7.856, -11.42], [2.004, 4.161, -11.465], [2.01, 7.805, -11.387], [6.007, 4.172, -11.444], [6.005, 9.993, -10.045], [2.003, 2.063, -9.977], [6.005, 2.057, -10.017], [2.005, 9.968, -9.798], [6.003, 6.006, -9.728], [2.001, 5.906, -9.653], [4.066, 10.011, -8.38], [7.945, 10.011, -8.38], [4.016, 2.009, -8.422], [7.994, 2.009, -8.422], [4.021, 6.01, -8.209], [7.985, 6.01, -8.209], [-0.003, 0.024, -7.064], [0.001, 3.962, -7.002], [-0.004, 8.044, -6.99], [4.012, 12.03, -7.064], [4.005, 3.962, -7.002], [4.012, 8.043, -6.99], [6.007, 0.005, -5.747], [6.006, 3.98, -5.715], [6.006, 8.019, -5.705], [2.005, 12.007, -5.758], [2.004, 3.982, -5.717], [2.004, 8.024, -5.716], [6.003, 10.005, -4.164], [6.003, 2.001, -4.164], [6.003, 6.003, -4.164], [2.001, 10.005, -4.164], [2.001, 2.001, -4.164], [2.001, 6.003, -4.164], [8.004, 10.005, -2.616], [0.0, 2.001, -2.616], [0.0, 6.003, -2.616], [4.002, 10.005, -2.616], [4.002, 2.001, -2.616], [4.002, 6.003, -2.616], [0.0, 0.0, -1.308], [0.0, 4.002, -1.308], [0.0, 8.004, -1.308], [4.002, 12.006, -1.308], [4.002, 4.002, -1.308], [4.002, 8.004, -1.308], [6.003, 0.0, 0.0], [6.003, 4.002, 0.0], [6.003, 8.004, 0.0], [2.001, 12.006, 0.0], [2.001, 4.002, 0.0], [2.001, 8.004, 0.0], [6.003, 10.005, 1.549], [6.003, 2.001, 1.549], [6.003, 6.003, 1.549], [2.001, 10.005, 1.549], [2.001, 2.001, 1.549], [2.001, 6.003, 1.549], [8.004, 10.005, 3.098], [0.0, 2.001, 3.098], [0.0, 6.003, 3.098], [4.002, 10.005, 3.098], [4.002, 2.001, 3.098], [4.002, 6.003, 3.098], [0.0, 0.0, 4.406], [0.0, 4.002, 4.406], [0.0, 8.004, 4.406], [4.002, 12.006, 4.406], [4.002, 4.002, 4.406], [4.002, 8.004, 4.406], [6.003, -0.005, 5.753], [6.004, 3.994, 5.659], [6.004, 7.999, 5.753], [2.001, 11.968, 5.72], [2.002, 3.995, 5.659], [2.002, 8.032, 5.72], [2.0, 2.002, 7.204], [2.002, 5.989, 7.198], [6.001, 2.059, 7.267], [6.002, 5.933, 7.262], [1.998, 10.002, 7.339], [6.0, 10.001, 7.335], [0.027, 2.124, 8.767], [0.03, 5.859, 8.758], [3.97, 2.123, 8.769], [3.972, 5.855, 8.762], [3.999, 9.999, 8.944], [-0.002, 9.999, 8.944], [0.01, 7.828, 10.04], [0.006, 0.157, 10.056], [3.993, 0.156, 10.057], [3.996, 7.828, 10.038], [3.322, 3.99, 10.244], [0.661, 3.994, 10.241], [6.002, 0.542, 11.294], [6.004, 7.436, 11.269], [1.999, 0.52, 11.32], [2.003, 7.46, 11.297], [5.992, 2.421, 12.8], [5.993, 5.554, 12.775], [3.983, 3.984, 12.798], [0.002, 3.986, 12.791], [1.99, 2.376, 12.862], [1.994, 5.597, 12.83], [5.994, 11.461, 13.318], [5.991, 8.536, 13.285], [1.991, 11.449, 13.348], [1.992, 8.547, 13.318], [3.999, 10.001, 13.488], [7.99, 9.997, 13.486], [3.992, 5.329, 15.057], [7.985, 5.334, 15.044], [7.982, 2.62, 15.027], [3.992, 2.618, 15.038], [5.99, 1.093, 15.269], [5.988, 6.866, 15.207], [1.985, 1.093, 15.291], [1.99, 6.869, 15.233], [3.99, 11.587, 15.435], [7.987, 11.583, 15.434], [3.991, 8.387, 15.408], [7.986, 8.382, 15.406], [5.993, 11.592, 17.499], [5.986, 5.522, 17.388], [1.987, 11.591, 17.505], [1.99, 5.515, 17.401], [1.987, 2.4, 17.496], [1.99, 8.37, 17.433], [5.99, 2.393, 17.485], [5.988, 8.368, 17.425], [7.993, 9.975, 17.432], [7.989, 3.955, 17.32], [3.992, 9.983, 17.434], [3.992, 3.948, 17.341], [3.99, 8.57, 19.631], [3.992, 2.526, 19.562], [7.993, 8.552, 19.627], [7.99, 2.535, 19.536], [7.993, 11.394, 19.64], [7.991, 5.362, 19.534], [3.989, 11.407, 19.644], [3.992, 5.344, 19.559], [5.986, 6.957, 19.574], [5.997, 0.962, 19.718], [1.999, 6.954, 19.58], [1.985, 0.966, 19.723], [1.997, 5.498, 21.691], [1.984, 11.604, 21.976], [5.986, 5.503, 21.688], [5.999, 11.6, 21.974], [5.983, 8.408, 21.721], [6.023, 2.322, 21.952], [1.998, 8.405, 21.723], [1.962, 2.327, 21.957], [3.996, 3.871, 21.756], [3.991, 10.034, 21.816], [7.994, 3.901, 21.702], [7.996, 10.015, 21.805]]}, "structure_relaxed_in_r2scan": {"lattice_angstrom": [[8.004, 0.0, 0.0], [0.0, 12.006, 0.0], [1.982, -5.083, 39.399]], "species": ["Al", "Al", "Al", "Al", "Al", "Al", "Al", "Al", "Au", "Au", "Au", "Au", "Au", "Au", "Au", "Au", "Al", "Al", "Al", "Al", "Al", "Al", "Al", "P", "P", "P", "P", "P", "P", "In", "In", "In", "In", "In", "In", "P", "P", "P", "P", "P", "P", "Ga", "Ga", "Ga", "Ga", "Ga", "Ga", "P", "P", "P", "P", "P", "P", "In", "In", "In", "In", "In", "In", "P", "P", "P", "P", "P", "P", "Ga", "Ga", "Ga", "Ga", "Ga", "Ga", "P", "P", "P", "P", "P", "P", "In", "In", "In", "In", "In", "In", "P", "P", "P", "P", "P", "P", "Ga", "Ga", "Ga", "Ga", "Ga", "Ga", "P", "P", "P", "P", "P", "P", "In", "In", "In", "In", "In", "In", "P", "P", "P", "P", "P", "P", "Ga", "Ga", "Ga", "Ga", "Ga", "Ga", "P", "P", "P", "P", "Al", "Al", "Au", "Au", "Al", "Al", "Al", "Al", "Al", "Al", "Au", "Au", "Al", "Al", "Al", "Al", "Au", "Au", "Au", "Au", "Al", "Al", "Al", "Al", "Al", "Al", "Al", "Al", "Al", "Al", "Al", "Al", "Au", "Au", "Au", "Au", "Al", "Al", "Al", "Al", "Al", "Al", "Al", "Al", "Au", "Au", "Au", "Au", "Al", "Al", "Al", "Al", "Al", "Al", "Al", "Al", "Au", "Au", "Au", "Au"], "cartesian_positions_angstrom": [[2.011, 10.422, -15.609], [2.012, 1.578, -15.523], [6.012, 1.553, -15.531], [6.011, 10.503, -15.668], [2.008, 7.617, -15.443], [2.01, 4.302, -15.265], [6.007, 4.265, -15.258], [6.008, 7.847, -15.303], [3.993, 12.001, -15.612], [0.029, 12.002, -15.603], [-0.021, 6.054, -15.047], [4.035, 6.057, -15.045], [-0.16, 9.616, -14.027], [4.171, 9.62, -14.026], [0.002, 2.497, -14.153], [4.02, 2.49, -14.148], [2.005, 9.703, -12.832], [4.028, 0.064, -12.987], [7.978, 0.057, -12.983], [4.044, 7.465, -12.775], [7.971, 7.464, -12.77], [7.998, 4.565, -12.8], [4.017, 4.56, -12.802], [2.001, 11.99, -11.605], [6.003, 0.038, -11.614], [6.006, 7.845, -11.425], [2.006, 4.152, -11.495], [2.006, 7.785, -11.388], [6.007, 4.16, -11.486], [6.005, 9.993, -10.074], [2.002, 2.074, -9.984], [6.005, 2.06, -10.036], [2.004, 9.977, -9.826], [6.004, 5.982, -9.753], [2.003, 5.878, -9.666], [4.065, 10.008, -8.395], [7.945, 10.008, -8.396], [4.018, 2.014, -8.425], [7.992, 2.014, -8.424], [4.024, 5.998, -8.217], [7.984, 5.998, -8.217], [-0.004, 0.02, -7.076], [-0.002, 3.958, -7.004], [-0.004, 8.038, -7.004], [4.009, 12.026, -7.076], [4.007, 3.958, -7.004], [4.01, 8.038, -7.004], [6.005, 0.005, -5.748], [6.004, 3.983, -5.709], [6.005, 8.018, -5.707], [2.002, 12.008, -5.758], [2.002, 3.984, -5.713], [2.002, 8.023, -5.718], [6.003, 10.005, -4.164], [6.003, 2.001, -4.164], [6.003, 6.003, -4.164], [2.001, 10.005, -4.164], [2.001, 2.001, -4.164], [2.001, 6.003, -4.164], [8.004, 10.005, -2.616], [0.0, 2.001, -2.616], [0.0, 6.003, -2.616], [4.002, 10.005, -2.616], [4.002, 2.001, -2.616], [4.002, 6.003, -2.616], [0.0, 0.0, -1.308], [0.0, 4.002, -1.308], [0.0, 8.004, -1.308], [4.002, 12.006, -1.308], [4.002, 4.002, -1.308], [4.002, 8.004, -1.308], [6.003, 0.0, 0.0], [6.003, 4.002, 0.0], [6.003, 8.004, 0.0], [2.001, 12.006, 0.0], [2.001, 4.002, 0.0], [2.001, 8.004, 0.0], [6.003, 10.005, 1.549], [6.003, 2.001, 1.549], [6.003, 6.003, 1.549], [2.001, 10.005, 1.549], [2.001, 2.001, 1.549], [2.001, 6.003, 1.549], [8.004, 10.005, 3.098], [0.0, 2.001, 3.098], [0.0, 6.003, 3.098], [4.002, 10.005, 3.098], [4.002, 2.001, 3.098], [4.002, 6.003, 3.098], [0.0, 0.0, 4.406], [0.0, 4.002, 4.406], [0.0, 8.004, 4.406], [4.002, 12.006, 4.406], [4.002, 4.002, 4.406], [4.002, 8.004, 4.406], [6.002, -0.002, 5.745], [6.002, 4.0, 5.66], [6.002, 8.005, 5.745], [2.001, 11.972, 5.722], [2.001, 3.999, 5.665], [2.001, 8.036, 5.722], [1.999, 2.002, 7.215], [2.002, 5.997, 7.212], [6.0, 2.056, 7.263], [6.001, 5.944, 7.259], [2.0, 10.005, 7.353], [6.001, 10.005, 7.339], [0.015, 2.127, 8.761], [0.017, 5.874, 8.755], [3.98, 2.126, 8.765], [3.983, 5.869, 8.761], [4.003, 10.006, 8.952], [-0.005, 10.007, 8.951], [0.002, 7.838, 10.047], [0.001, 0.168, 10.062], [3.997, 0.166, 10.065], [3.999, 7.836, 10.048], [3.319, 3.999, 10.234], [0.694, 4.005, 10.218], [6.001, 0.572, 11.301], [6.002, 7.432, 11.284], [1.997, 0.542, 11.318], [2.0, 7.462, 11.3], [5.996, 2.377, 12.887], [5.997, 5.605, 12.856], [3.978, 3.987, 12.843], [0.012, 3.984, 12.831], [1.996, 2.346, 12.891], [1.992, 5.632, 12.852], [6.0, 11.48, 13.318], [5.996, 8.512, 13.31], [1.99, 11.468, 13.343], [1.994, 8.523, 13.334], [4.0, 9.997, 13.502], [7.992, 9.994, 13.498], [4.003, 5.323, 15.112], [7.991, 5.331, 15.094], [7.99, 2.618, 15.079], [4.001, 2.62, 15.095], [5.994, 1.086, 15.292], [5.994, 6.863, 15.23], [1.996, 1.094, 15.305], [1.999, 6.854, 15.242], [3.994, 11.594, 15.433], [7.998, 11.592, 15.431], [3.995, 8.368, 15.409], [8.0, 8.364, 15.401], [6.001, 11.578, 17.493], [5.995, 5.536, 17.387], [1.989, 11.578, 17.497], [1.998, 5.542, 17.41], [1.991, 2.394, 17.486], [1.997, 8.357, 17.436], [6.002, 2.398, 17.467], [5.996, 8.358, 17.433], [7.997, 9.967, 17.412], [8.0, 3.967, 17.341], [3.997, 9.98, 17.426], [3.995, 3.957, 17.378], [3.994, 8.563, 19.611], [3.991, 2.51, 19.566], [7.996, 8.549, 19.6], [8.003, 2.53, 19.536], [7.996, 11.372, 19.627], [8.001, 5.374, 19.54], [3.997, 11.392, 19.635], [3.99, 5.362, 19.568], [5.991, 6.955, 19.556], [6.006, 0.957, 19.668], [1.999, 6.964, 19.567], [1.986, 0.948, 19.679], [1.998, 5.479, 21.641], [1.98, 11.592, 21.914], [5.985, 5.477, 21.638], [6.006, 11.594, 21.906], [5.983, 8.398, 21.693], [6.027, 2.313, 21.887], [2.004, 8.401, 21.699], [1.958, 2.312, 21.885], [3.991, 3.853, 21.755], [3.995, 10.031, 21.816], [7.995, 3.889, 21.695], [7.994, 10.0, 21.804]]}}], "notes_on_the_results": {"notes": ["in cells 1, 2, 3 and 4 the two interfaces together are rich in the semiconductor's anions, as the search could choose among a face's endings and add atoms; a real contact with fewer to draw on could have another barrier", "the search could add or remove atoms at the chemical potentials given, as if from a reservoir, and the interface energy includes what that gained; had the two crystals been their only source, with pure elements left over or the alloy's proportions shifted, the same cells would give 0.95 J/m², or less if those elements reacted in turn", "along (001) this ordered alloy is a stack of pure planes, and the search tried only three of each face's four endings, so which parent compound's layer meets the contact, and a surplus of up to a plane, may come from that limit or from only a slight preference"]}, "run_times": ["structure search with the learned potential PET-MAD, 5 runs (118 to 183 atoms): 697 to 1,118 s each on 16 vCPUs (AMD EPYC).", "r²SCAN relaxation in our DFT code, 4 runs (118 to 183 atoms): 135 to 620 s each on 16 vCPUs (AMD EPYC, Intel Xeon).", "r²SCAN single point in our DFT code (118 atoms): 476 s on 16 vCPUs (AMD EPYC).", "r²SCAN single point in our DFT code, 3 runs (136 to 183 atoms): 152 to 242 s each on 16 vCPUs (AMD EPYC)."]}